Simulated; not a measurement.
{"formula": "Ir3Zn2Ga", "space_group": "Cmmm", "property": "orbital make-up of the electronic states", "method": {"name": "r²SCAN, with Löwdin's projections of the states", "program": "our DFT code", "known_error": "In our tests on 61 crystals, our DFT code and VASP agreed within 0.05 eV on a centre and 1 point on a share nine times in ten, but another choice of orbitals often changes a share by 10 to 60% of itself, and typically moves a centre by 0.1 eV, or by 0.3 for an early metal's d and 0.7 for a metal's p."}, "notes": ["Our DFT code projects the states on free atoms' orbitals, made orthogonal by Löwdin's method, and our own script averages over energy, so counts and shares are approximate.", "A shell's centre is the mean energy of the middle 80% of its filled states, over all its element's atoms, and its marks are the means around their 10% and 90% points. Its count includes its share of the bonds, so a formally empty shell has one too.", "In our tests against measurement (in arXiv:1505.05245 and arXiv:2007.11150), r²SCAN put the d states of Zn and Cd 1.6 to 3.2 eV too high.", "Energies are from the Fermi level, and states are counted down to −12 eV, or −17 for Zn 3d, Ga 4s and Ga 4p. A shell may have gaps between its marks, so its centre is a mean and needn't be a level. Weight in a distant band can pull a mark far out, and the centre too.", "Densities of states are of both spins, and are converged to about 5%, except beside narrow peaks and in dips. Those at the Fermi level are averaged over about 0.1 eV, so beside a steep edge they take in its tail.", "The rest of the states lies in shells that aren't named, such as most elements' outer s, or in no orbital, as between the atoms. Most metals' empty p shells aren't projected on, so their neighbours' counts and shares take in part of that weight.", "These states are calculated without spin–orbit coupling, which would split Ir 5d."], "structure": {"cell": {"a": 4.252, "b": 12.759, "c": 6.013}, "sites": [["Ir", "4k", 0, 0, 0.2502], ["Ir", "8n", 0, 0.3319, 0.2537], ["Zn", "2b", 0.5, 0, 0], ["Zn", "2c", 0.5, 0, 0.5], ["Zn", "4i", 0, 0.1668, 0], ["Ga", "4j", 0, 0.1638, 0.5]], "relaxed_in": "r²SCAN", "starting_structure": "a calculated one from the Alexandria database"}, "values": {"filled_shells": {"Ir 5d": {"electrons_per_atom": 8.3, "centre_eV": -2.51, "lower_mark_eV": -5.7, "upper_mark_eV": -0.6}, "Zn 3d": {"electrons_per_atom": 9.9, "centre_eV": -6.94, "lower_mark_eV": -7.4, "upper_mark_eV": -5.6}, "Ga 4s": {"electrons_per_atom": 1.1, "centre_eV": -7.82, "lower_mark_eV": -10.3, "upper_mark_eV": -3.7}, "Ga 4p": {"electrons_per_atom": 2.4, "centre_eV": -4.62, "lower_mark_eV": -8.3, "upper_mark_eV": -1.4}}, "states_at_the_fermi_level_per_eV_per_atom": 0.29, "mean_states_per_eV_per_atom_in_ranges_from_the_fermi_level": {"−1.5 to 0 eV": 0.99, "−0.3 to 0 eV": 0.45, "0 to 0.3 eV": 0.25, "0 to 1.5 eV": 0.19}, "shares_at_the_fermi_level_percent": {"Ir 5d": 70, "Ga 4p": 8, "Zn 3d": 3, "Ga 4s": 1, "the rest": 18}, "states_at_the_fermi_level_per_eV_per_atom_of_its_element": {"Ir 5d": 0.41, "Zn 3d": 0.023, "Ga 4s": 0.019, "Ga 4p": 0.14}}, "ground_state": {"method": "r²SCAN", "program": "our DFT code", "energy_above_hull_meV_per_atom": 16, "magnetic_order": "none"}, "notes_on_the_results": {"notes": ["Within 1.5 eV of the Fermi level the density of states, per eV and atom and averaged over about 0.1 eV, is highest (1.32) at −0.80 eV. It stays above half of that from −2.63 to −0.23 eV, which reaches beyond those 1.5 eV. Within 1.5 eV of the Fermi level it is lowest (0.13) at +1.20 eV."]}, "run_times": {"this_property": ["Our DFT code, r²SCAN single point with density of states (12 atoms, 486 k-points, 2,816-point k-mesh for the density of states): 31 s on 16 vCPUs (AMD EPYC)."]}}